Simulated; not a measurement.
{"formula": "Pd", "space_group": "P6_3/mmc", "property": "magnetic ordering temperature, exchange couplings and magnons", "method": {"name": "r²SCAN linear response, with a classical Monte Carlo", "program": "The DFT code and UppASD 6.0.2"}, "notes": ["The spins are turned slightly, with all the electrons free to relax, and the energy is mapped on E = −Σ J e·e over pairs of unit vectors, so a positive J favours parallel spins.", "The Curie–Weiss temperature is much rougher than an ordering temperature, and can have the wrong sign where couplings compete.", "A coupling's neighbours are the number of such pairs that an atom of its first site has, on average.", "An element's sites are numbered as they come in the structure."], "caution": "Some of these results are doubtful; see the notes after them.", "values": {"curie_temperature_K": 395, "mean_field_temperature_K": 482, "curie_weiss_temperature_K": 481, "model_keeps_the_order": true, "magnon_bandwidth_meV": 837, "mean_spins_with_what_they_induce_μB": {"Pd1": 0.39, "Pd2": 0.41}, "chief_couplings": [{"pair": "Pd1–Pd1", "distance_Å": 2.76, "neighbours": 6, "J_meV": 8.3}, {"pair": "Pd1–Pd1", "distance_Å": 5.52, "neighbours": 6, "J_meV": 2.3}, {"pair": "Pd2–Pd2", "distance_Å": 2.76, "neighbours": 6, "J_meV": 9.7}, {"pair": "Pd2–Pd2", "distance_Å": 5.52, "neighbours": 6, "J_meV": 3.0}, {"pair": "Pd2–Pd2", "distance_Å": 5.55, "neighbours": 6, "J_meV": 2.2}, {"pair": "Pd1–Pd2", "distance_Å": 2.78, "neighbours": 6, "J_meV": 8.1}, {"pair": "Pd1–Pd2", "distance_Å": 3.91, "neighbours": 6, "J_meV": 1.8}]}, "measured": ["Measured on Pd (fcc, Fm-3m): Curie-Weiss temperature -228 K (from high-temperature Curie-Weiss fit)."], "structure": {"cell": {"a": 2.76, "c": 9.095}, "sites": [["Pd", "2a", 0, 0, 0], ["Pd", "2c", "1/3", "2/3", 0.25]], "relaxed_in": "r²SCAN", "starting_structure": "a calculated one from the Open Quantum Materials Database"}, "ground_state": {"method": "r²SCAN", "program": "dft", "energy_above_hull_meV_per_atom": 14, "magnetic_order": "ferromagnetic"}, "notes_on_the_results": {"notes": ["In this calculation it is a metal.", "All of one atom's couplings add up to: Pd1 +117, Pd2 +131 meV. The model fades them out between 12 and 24 Å, and each sum is of the faded ones, though the chief couplings are given whole.", "In the model this order is stable against every small turn, so no spiral, canting or other order lies lower.", "Moments this small change their size as they turn, which the model leaves out, so the temperatures may be wrong by a factor of two or more.", "The magnons are from linear spin-wave theory without anisotropy, and the stiffness D of ħω = Dq² is 665 meV Å², the geometric mean of three principal values that run from 550 to 950. That is an exchange stiffness A of 7.1 pJ/m. But the long waves depend too much on distant couplings for that to be given as a value. The higher magnons would be broadened by the electrons' spin flips. The model holds these small moments at a fixed size, so its magnons may be far off.", "The response is on a k-mesh of 1,944 points, with a smearing of 0.1 eV.", "A metal's distant couplings converge slowly. In our test on 142 metals of up to 16 atoms, by the force theorem, a k-mesh 1.5 times as fine, with the couplings faded out by 36 Å, changed the mean-field temperature by a median 1%. It changed those stiffnesses and magnon speeds that we would give as values by a median 3%, and one in ten by over 14%, and it reversed the order's stability against small turns in 9 of the metals.", "The remaining notes are on the crystal's structure and ground state.", "Another structure of this formula, a measured one (COD 9008478) in space group Fm-3m, lies 14 meV per atom below the crystal.", "DFT often gives a metal weak moments that the real one lacks, so this one's may not be real."]}, "run_times": {"this_property": ["r²SCAN single point (4 atoms, 300 k-points, spin-polarised, light settings): 5 s on 4 vCPUs (AMD EPYC).", "r²SCAN single point with exchange couplings (4 atoms, 1,944 k-points, spin-polarised): 4.3 min on 8 vCPUs (Intel Xeon).", "UppASD, classical Heisenberg Monte Carlo temperature scan with the model's ground state and spin waves (4 spins and 7,808 couplings per cell, supercells of some thousands of spins): 13 min on 4 vCPUs (Intel Xeon).", "Together these used 85 vCPU-minutes."]}}